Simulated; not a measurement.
{"formula": "Al2TiO5", "space_group": "Cmc2_1", "property": "spin–orbit splittings at the band edges", "method": {"name": "r²SCAN with spin–orbit coupling", "program": "dft", "known_error": "In our tests on 11 semiconductors with no atom heavier than tellurium, r²SCAN's split-off energies were typically 5% under the measured ones (in Carrier and Wei, arXiv:cond-mat/0403409), while its gaps are usually too narrow, and its spin splittings have had only one test against measurement (Sakano et al., arXiv:1205.3005)."}, "notes": ["The bands, and so the gap, were made self-consistent with spin–orbit coupling, with no atom moved.", "Coordinates of k are in the reciprocal axes of the conventional cell.", "The remaining notes are on the crystal's structure and ground state.", "In a wide-gap oxide of Ti, V, Nb, Ta, Mo or W, the gap in r²SCAN is typically 0 to 15% below the measured edge of absorption, by our tests."], "structure": {"cell": {"a": 3.624, "b": 9.444, "c": 9.525}, "sites": [["Al", "4a", 0, 0.1423, 0], ["Al", "4a", 0, 0.1901, 0.3235], ["Ti", "4a", 0, 0.1263, 0.6311], ["O", "4a", 0, 0.0438, 0.449], ["O", "4a", 0, 0.0594, 0.1808], ["O", "4a", 0, 0.2464, 0.8238], ["O", "4a", 0, 0.307, 0.4955], ["O", "4a", 0, 0.3181, 0.1501]], "relaxed_in": "r²SCAN", "starting_structure": "a calculated one from the Alexandria database"}, "values": {"r²SCAN_gap_without_the_coupling_eV": 3.73, "r²SCAN_gap_with_the_coupling_eV": 3.73, "valence_top_at": "near k = (0.17, 0, 0)", "conduction_bottom_at": "zone-boundary point k = (0, 1, 0)", "valence_spin_splitting_meV": 0, "conduction_spin_splitting_meV": 0, "conduction_spin_splitting_coefficient_α_eV_Å": "under 0.05"}, "ground_state": {"method": "r²SCAN", "program": "dft", "energy_above_hull_meV_per_atom": 34, "magnetic_order": "none"}, "notes_on_the_results": {"notes": ["Without the coupling, neither edge is a threefold level that lies clear of the other bands, so no split-off energy is given.", "Spins at the valence edge: the band's two branches lie within 1 meV of each other. The edge is a valley away from the k-points at which time reversal makes them meet, so it has no linear coefficient.", "Spins at the conduction edge: the band's two branches lie within 1 meV of each other. Near the zone-boundary point k = (0, 1, 0) they have no splitting that is linear in k, or one with a coefficient under 0.05 eV Å.", "The remaining notes are on the crystal's structure and ground state.", "Another structure of this formula, one from the Materials Project in space group Cmcm, lies 12 meV per atom below the crystal."]}, "run_times": {"this_property": ["r²SCAN+SOC single point with band energies (16 atoms, 80 k-points, with a search for the band edges over many further k-points): 1.8 min on 16 vCPUs (AMD EPYC)."]}}